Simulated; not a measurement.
{"formula": "Er2S3", "space_group": "P2_1/m", "property": "relaxed structure and ground state", "method": {"name": "BLYP", "program": "our DFT code", "in_general": "The crystal is relaxed with density functional theory in our DFT code, a plane-wave PAW code, using BLYP, a GGA functional, with spin. DFT starts from a learned potential's guess (PET-MAD or PET-OMat) where that lies near the starting structure, and from the starting structure too where the guess goes far. A few collinear magnetic orders are tried wherever a moment survives, and the relaxation keeps the starting symmetry unless such an order lowers it. All this is at 0 K, for perfectly ordered crystals, without zero-point energy, spin–orbit coupling, a Hubbard U or long-range dispersion forces.", "caveats": ["Holding 4f in the core can leave false steps in formation energy against La and Lu, which keep it in the valence. We haven't measured them in BLYP. A frozen 4f shell overstates the lanthanides' contraction. In our r²SCAN tests against measured cells, insulators' volumes were typically 2% too large with Pr or Nd and 1 to 2% too small with Dy to Tm, against 0.5% too large with Y, La or Lu.", "Our PAW files hold the 4f electrons of Er in the core, as those of a trivalent ion, so its 4f moments and levels are left out unless a method treats that shell by name."]}, "notes": ["Er is calculated as trivalent, with its 4f electrons held in the core, so their moment and levels are left out. Its PAW file is pslibrary's, regenerated by Quantum ESPRESSO 7.5's atomic code with an added f projector that was set by agreement with VASP.", "Holding 4f in the core can leave false steps in formation energy against La and Lu, which keep it in the valence. We haven't measured them in BLYP. A frozen 4f shell overstates the lanthanides' contraction. In our r²SCAN tests against measured cells, insulators' volumes were typically 2% too large with Pr or Nd and 1 to 2% too small with Dy to Tm, against 0.5% too large with Y, La or Lu."], "values": {"volume_Å3_per_atom": 24.54, "density_g_per_cm3": 5.83, "formation_energy_eV_per_atom": -2.155, "band_gap_eV": 1.67, "least_direct_gap_eV": 1.67, "magnetic_order_without_4f_moments": "none"}, "structure": {"cell": {"a": 10.229, "b": 4.062, "c": 17.922, "beta": 98.59}, "sites": [["Er", "2e", 0.0095, 0.25, 0.099], ["Er", "2e", 0.3124, 0.25, 0.4808], ["Er", "2e", 0.3132, 0.25, 0.7796], ["Er", "2e", 0.376, 0.25, 0.0707], ["Er", "2e", 0.6723, 0.25, 0.7174], ["Er", "2e", 0.9518, 0.25, 0.3861], ["S", "2e", 0.1336, 0.25, 0.9708], ["S", "2e", 0.1827, 0.25, 0.3216], ["S", "2e", 0.2277, 0.25, 0.6289], ["S", "2e", 0.4505, 0.25, 0.9247], ["S", "2e", 0.4904, 0.25, 0.2316], ["S", "2e", 0.5498, 0.25, 0.5756], ["S", "2e", 0.794, 0.25, 0.8658], ["S", "2e", 0.8593, 0.25, 0.2151], ["S", "2e", 0.8826, 0.25, 0.5303]], "relaxed_in": "BLYP", "starting_structure": "a measured one from the Crystallography Open Database", "before_relaxation": {"space_group": "P2_1/m", "cell": {"a": 10.072, "b": 3.976, "c": 17.389, "beta": 98.66}, "sites": [["Er", "2e", 0.0132, 0.25, 0.1014], ["Er", "2e", 0.311, 0.25, 0.4794], ["Er", "2e", 0.313, 0.25, 0.7796], ["Er", "2e", 0.3755, 0.25, 0.07], ["Er", "2e", 0.6705, 0.25, 0.7188], ["Er", "2e", 0.9508, 0.25, 0.3849], ["S", "2e", 0.1331, 0.25, 0.9685], ["S", "2e", 0.1795, 0.25, 0.3171], ["S", "2e", 0.2321, 0.25, 0.6269], ["S", "2e", 0.4474, 0.25, 0.9244], ["S", "2e", 0.4925, 0.25, 0.2323], ["S", "2e", 0.5481, 0.25, 0.5762], ["S", "2e", 0.7892, 0.25, 0.8688], ["S", "2e", 0.863, 0.25, 0.2176], ["S", "2e", 0.8847, 0.25, 0.5335]]}}, "measured": ["Measured at an unlisted temperature: a = 10.072 Å, b = 3.976 Å, c = 17.389 Å and β = 98.66° (Journal of Alloys and Compounds 323, 91, 2001; COD 1526828). The relaxed volume is 7.0% larger. In the measured cell, the relaxed fractional coordinates put every atom within 0.08 Å of its measured place."], "notes_on_the_results": {"notes": ["Relaxed Er₂S₃: space group P2_1/m, 30 atoms in the primitive cell, 24.54 Å³ per atom, 5.83 g/cm³", "Neighbours: Er1 and Er3 have 6 S at 2.70 to 2.88 Å [ErS₆ octahedron, angles 78 to 107°]. Er2 and Er6 have 7 S at 2.72 to 3.07 Å. Er4 has 7 S at 2.69 to 3.01 Å. Er5 has 6 S at 2.66 to 2.86 Å [ErS₆ octahedron, angles 84 to 99°]. S1, S2 and S3 have 4 Er at 2.67 to 2.96 Å. S4 and S6 have 4 Er at 2.66 to 2.83 Å. S5 and S7 have 5 Er at 2.76 to 3.01 Å. S8 has 4 Er (2 at 2.70, 1 at 2.76 and 1 at 3.07 Å). S9 has 5 Er (1 at 2.78, 2 at 2.83 and 2 at 2.91 Å). The shortest Er–Er distance is 3.82 Å.", "Formation energy: −2.155 eV per atom, from hcp Er (space group P6_3/mmc) and orthorhombic S₈ (space group Fddd).", "Magnetism: no moments survive from a start with parallel spins. Er's 4f moment is left out, since its 4f electrons are held in the core.", "Band gap (BLYP): 1.67 eV, direct, at Γ."]}, "run_times": {"this_calculation": ["The learned potential PET-OMat, first guess at the structure, which DFT may not use (30 atoms): 8 s on 4 vCPUs (Intel Xeon).", "Our DFT code, BLYP single point (30 atoms, 16 k-points, spin-polarised): 47 s on 4 vCPUs (AMD EPYC).", "Our DFT code, BLYP single point (30 atoms, 60 k-points): 14 s on 16 vCPUs (AMD EPYC).", "Our DFT code, BLYP relaxation (30 atoms, 16 k-points, 9 steps): 87 s on 16 vCPUs (AMD EPYC).", "Our DFT code, BLYP single point with band energies (30 atoms, 16 k-points, bands at 52 k-points): 34 s on 16 vCPUs (Intel Xeon).", "Our DFT code, BLYP single point with band energies (30 atoms, 16 k-points, bands at 5 k-points): 22 s on 4 vCPUs (AMD EPYC).", "Together these used 41 vCPU-minutes."]}}